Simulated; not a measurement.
{"formula": "HfTi3N2", "space_group": "P-3m1", "property": "orbital make-up of the electronic states", "method": {"name": "r²SCAN, with Löwdin's projections of the states", "program": "our DFT code", "known_error": "In our tests on 61 crystals, our DFT code and VASP agreed within 0.05 eV on a centre and 1 point on a share nine times in ten, but another choice of orbitals often changes a share by 10 to 60% of itself, and typically moves a centre by 0.1 eV, or by 0.3 for an early metal's d and 0.7 for a metal's p."}, "notes": ["Our DFT code projects the states on free atoms' orbitals, made orthogonal by Löwdin's method, and our own script averages over energy, so counts and shares are approximate.", "A shell's centre is the mean energy of the middle 80% of its filled states, over all its element's atoms, and its marks are the means around their 10% and 90% points. Its count includes its share of the bonds, so a formally empty shell has one too.", "What a shell has below the lowest energy that is counted, as in the 2s bands of N, O and F, is left out, so its count can be short.", "Energies are from the Fermi level, and states are counted down to −12 eV. A shell may have gaps between its marks, so its centre is a mean and needn't be a level. Weight in a distant band can pull a mark far out, and the centre too.", "Densities of states are of both spins, and are converged to about 5%, except beside narrow peaks and in dips. Those at the Fermi level are averaged over about 0.1 eV, so beside a steep edge they take in its tail.", "The rest of the states lies in shells that aren't named, such as most elements' outer s, or in no orbital, as between the atoms. Most metals' empty p shells aren't projected on, so their neighbours' counts and shares take in part of that weight.", "These states are calculated without spin–orbit coupling, which would split Hf 5d."], "caution": "The crystal's structure or ground state is in some doubt; see the notes after the results.", "values": {"filled_shells": {"Hf 5d": {"electrons_per_atom": 2.8, "centre_eV": -2.25, "lower_mark_eV": -5.8, "upper_mark_eV": -0.3}, "Ti 3d": {"electrons_per_atom": 2.7, "centre_eV": -1.9, "lower_mark_eV": -5.5, "upper_mark_eV": -0.2}, "N 2p": {"electrons_per_atom": 4.1, "centre_eV": -5.24, "lower_mark_eV": -6.4, "upper_mark_eV": -3.8}}, "states_at_the_fermi_level_per_eV_per_atom": 0.89, "mean_states_per_eV_per_atom_in_ranges_from_the_fermi_level": {"−1.5 to 0 eV": 0.82, "−0.3 to 0 eV": 0.93, "0 to 0.3 eV": 0.58, "0 to 1.5 eV": 0.48}, "shares_at_the_fermi_level_percent": {"Ti 3d": 71, "Hf 5d": 15, "N 2p": 4, "the rest": 10}, "states_at_the_fermi_level_per_eV_per_atom_of_its_element": {"Hf 5d": 0.82, "Ti 3d": 1.27, "N 2p": 0.11}}, "structure": {"cell": {"a": 6.104, "c": 4.901}, "sites": [["Hf", "2d", "1/3", "2/3", 0.2736], ["Ti", "6i", 0.1659, 0.8341, 0.7667], ["N", "1a", 0, 0, 0], ["N", "3e", 0.5, 0, 0]], "relaxed_in": "r²SCAN", "starting_structure": "a calculated one from the Alexandria database"}, "ground_state": {"method": "r²SCAN", "program": "our DFT code", "energy_above_hull_meV_per_atom": 40, "magnetic_order": "none"}, "notes_on_the_results": {"notes": ["Within 1.5 eV of the Fermi level the density of states, per eV and atom and averaged over about 0.1 eV, is highest (1.22) at −1.00 eV. It stays above half of that from −1.28 to −0.58 eV. Within 1.5 eV of the Fermi level it is lowest (0.30) at +0.35 eV.", "The remaining notes are on the crystal's structure and ground state.", "Another structure of this formula, one from OQMD in space group Amm2, lies 11 meV per atom below the crystal."]}, "run_times": {"this_property": ["Our DFT code, r²SCAN single point with density of states, 2 runs (12 atoms, 2,366-point k-mesh for the density of states, spin-polarised): 58 s (7×7×7 k-mesh) and 1.8 min (1,100 k-points) on 16 vCPUs (AMD EPYC)."]}}